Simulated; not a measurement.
{"formula": "CaFeGe2O6", "space_group": "C2/c", "property": "band gap", "method": {"name": "HSE06, without phonons or spin–orbit coupling", "program": "dft", "known_error": "In our tests on 44 magnetic insulators of 3d metals, HSE06 missed the measured gap, mostly an edge of absorption, by 0.7 eV on average, and was usually too wide."}, "notes": ["Those differ slightly, which adds to the error of any difference between the runs, and can by itself fail a check.", "Whether the gap is direct is judged in the zone of the magnetic cell, which is twice as large as the crystal's primitive cell and folds its bands.", "The remaining notes are on the crystal's structure and ground state.", "r²SCAN+U can choose the wrong magnetic order, or give one to a crystal that really has none."], "structure": {"cell": {"a": 10.187, "b": 9.055, "c": 5.433, "beta": 103.82}, "sites": [["Ca", "4e", 0, 0.1948, 0.25], ["Fe", "4e", 0, 0.588, 0.25], ["Ge", "8f", 0.2139, 0.0985, 0.7713], ["O", "8f", 0.1116, 0.4053, 0.142], ["O", "8f", 0.1324, 0.2581, 0.6521], ["O", "8f", 0.1427, 0.0332, 0.0232]], "relaxed_in": "r²SCAN+U (U = 2.5 eV on Fe)", "starting_structure": "a calculated one from the Materials Project"}, "values": {"band_gap_eV": 1.98, "gap_type": "direct", "least_direct_gap_eV": 1.98, "sizes_of_the_largest_moments_within_atomic_spheres_μB": {"Fe": 3.49}}, "measured": ["Measured: ordered moment 4.4 μB (for Fe, 4 K, neutron powder diffraction)."], "ground_state": {"method": "r²SCAN+U", "program": "dft", "energy_above_hull_meV_per_atom": 6, "band_gap_eV": 1.48, "magnetic_order": "antiferromagnetic"}, "notes_on_the_results": {"notes": ["The remaining notes are on the crystal's structure and ground state.", "The crystal's relaxation began in space group P-1 with 20 atoms in the primitive cell, and ended within 0.03 Å of the higher symmetry of space group C2/c."]}, "run_times": {"this_property": ["HSE06 single point with band energies (40 atoms, 16 k-points, bands at 4 k-points, spin-polarised): 63 s on 32 vCPUs (AMD EPYC).", "PBEsol+U single point, 2 runs (40 atoms, 6 k-points, spin-polarised): 9 to 13 s each on 16 vCPUs (AMD EPYC).", "PBEsol+U search for the lowest filling of the orbitals (40 atoms, 6 k-points, spin-polarised, light settings): 8 s on one H100 GPU.", "HSE06 single point with band energies (40 atoms, 16 k-points, bands at 4 k-points, spin-polarised): 12 min on 32 vCPUs (AMD EPYC).", "Together these used 6.9 vCPU-hours and 8 s of an H100."]}}